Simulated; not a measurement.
{"formula": "BaBr2", "space_group": "Pnma", "property": "spin–orbit splittings at the band edges", "method": {"name": "r²SCAN with spin–orbit coupling", "program": "dft", "known_error": "In our tests on 11 semiconductors with no atom heavier than tellurium, r²SCAN's split-off energies were typically 5% under the measured ones (in Carrier and Wei, arXiv:cond-mat/0403409), while its gaps are usually too narrow, and its spin splittings have had only one test against measurement (Sakano et al., arXiv:1205.3005)."}, "notes": ["The bands, and so the gap, were made self-consistent with spin–orbit coupling, with no atom moved.", "The crystal has an inversion, which with time reversal keeps every level twofold, so no band's spins are split.", "The remaining notes are on the crystal's structure and ground state.", "The gap of a halide in r²SCAN+rVV10 is typically 25 to 35% too narrow, by our tests."], "caution": "Some of these results are doubtful; see the notes after them.", "values": {"r²SCAN_gap_without_the_coupling_eV": 4.72, "r²SCAN_gap_with_the_coupling_eV": 4.56, "valence_top_at": "Γ", "conduction_bottom_at": "Γ", "valence_spin_splitting_meV": 0, "valence_spin_splitting_coefficient_α_eV_Å": 0, "conduction_spin_splitting_meV": 0, "conduction_spin_splitting_coefficient_α_eV_Å": 0}, "structure": {"cell": {"a": 8.229, "b": 4.934, "c": 9.921}, "sites": [["Ba", "4c", 0.2481, 0.25, 0.1198], ["Br", "4c", 0.0295, 0.25, 0.8294], ["Br", "4c", 0.1436, 0.25, 0.4313]], "relaxed_in": "r²SCAN+rVV10", "starting_structure": "a measured one from the Crystallography Open Database"}, "ground_state": {"method": "r²SCAN+rVV10", "program": "dft", "energy_above_hull_meV_per_atom": 0, "magnetic_order": "none"}, "notes_on_the_results": {"notes": ["Without the coupling, the valence edge at Γ has three levels within 66 meV. With it, the second pair of levels there lies 36 meV lower than the first, and the third 423 meV lower. The closest fit to one threefold level has a split-off energy of 402 meV. That doesn't count as a value, since without the coupling another level lies only 285 meV beyond them, and may be among those pairs.", "Without the coupling, the conduction edge isn't a threefold level that lies clear of the other bands, so it gets no split-off energy."]}, "run_times": {"this_property": ["r²SCAN single point, 2 runs (12 atoms): 6 s (24 k-points) and 9 s (108 k-points) on 4 vCPUs (AMD EPYC).", "r²SCAN single point with band energies (12 atoms, 24 k-points, bands at 54 k-points): 5 s on 16 vCPUs (AMD EPYC).", "r²SCAN single point with band energies (12 atoms, 24 k-points, bands at 14 k-points): 5 s on 4 vCPUs (AMD EPYC).", "r²SCAN+SOC single point with band energies (12 atoms, 24 k-points, with a search for the band edges over many further k-points): 19 s on 16 vCPUs (AMD EPYC).", "Together these used 7.7 vCPU-minutes."]}}